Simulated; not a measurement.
{"formula": "Ca2Mg2GeSi", "space_group": "P4mm", "property": "phonon spectrum", "method": {"name": "harmonic phonons by finite displacements in r²SCAN", "program": "The DFT code for the forces and phonopy 4.13 for the interpolation, with our own scripts for the force constants and sums", "known_error": "In our tests of r²SCAN on insulators without moments, the highest optical frequency at Γ, without any longitudinal shift, was typically 1.3% from the measured one (91 crystals) and the entropy at 298 K 1.2% (62), with nine in ten within about 6 and 4%, but one soft polar mode was 30% too low."}, "notes": ["The force constants are from frozen waves at 6 distinct wavevectors, on a superlattice that is at least 8 Å across.", "On a superlattice under 10 Å across the displacements may be off by 5% or more, since it has few of the long waves on which they rest.", "The sums over the modes are given whether or not the crystal survives to each temperature, and leave out anharmonicity and thermal expansion.", "An instability between the calculated wavevectors could be missed, as could a weak one to a uniform strain.", "The Debye temperature is that of a Debye spectrum with the same mean frequency, and can lie far from the usual one, which rests on the sound waves.", "The dispersion's lines are in the reciprocal axes of the conventional cell, and run from Γ up to the wave that doubles the primitive cell. A point with * is interpolated, which is least sure for the lowest branches, and can make a real mode imaginary. On a superlattice under 10 Å across, a low mode with * can be off by half or more, as one was in our test of HfVGe. Without the LO–TO splitting, its longitudinal modes may be too low at ζ = 0, and any interpolated point is less sure."], "caution": "Some of these results are doubtful; see the notes after them.", "values": {"has_imaginary_modes": false, "highest_frequency_cm-1": 330, "optical_frequencies_at_gamma_cm-1": [125, 125, 144, 144, 167, 168, 168, 186, 227, 233, 240, 240, 290, 290, 311], "frequencies_at_zone_boundary_cm-1": {"Z": [65, 65, 100, 100, 114, 141, 148, 148, 171, 171, 184, 227, 241, 241, 251, 290, 290, 330], "M": [99, 99, 127, 130, 130, 164, 164, 166, 170, 185, 188, 207, 210, 210, 262, 262, 314, 320], "R": [104, 107, 115, 119, 121, 127, 128, 164, 168, 194, 224, 230, 253, 257, 258, 271, 294, 295], "X": [106, 123, 125, 131, 132, 139, 140, 158, 168, 170, 219, 223, 250, 252, 252, 270, 289, 298], "A": [113, 113, 114, 132, 132, 140, 150, 150, 178, 185, 188, 216, 216, 232, 263, 263, 310, 314]}, "dispersion_cm-1": {"(ζ, 0, 0)": {"ζ = 0": [0, 0, 0, 125, 125, 144, 144, 167, 168, 168, 186, 227, 233, 240, 240, 290, 290, 311], "ζ = 1/8*": [35, 38, 57, 125, 129, 144, 144, 167, 168, 170, 188, 223, 231, 241, 251, 288, 288, 308], "ζ = 1/4*": [67, 74, 104, 126, 131, 141, 143, 167, 168, 173, 196, 223, 231, 244, 268, 282, 283, 302], "ζ = 3/8*": [93, 107, 127, 131, 134, 135, 139, 163, 168, 171, 211, 224, 238, 249, 265, 274, 287, 298], "ζ = 1/2": [106, 123, 125, 131, 132, 139, 140, 158, 168, 170, 219, 223, 250, 252, 252, 270, 289, 298]}, "(ζ, ζ, 0)": {"ζ = 0": [0, 0, 0, 125, 125, 144, 144, 167, 168, 168, 186, 227, 233, 240, 240, 290, 290, 311], "ζ = 1/8*": [51, 51, 76, 127, 130, 140, 148, 166, 169, 171, 192, 219, 229, 250, 253, 280, 292, 306], "ζ = 1/4*": [89, 92, 122, 124, 127, 141, 156, 161, 174, 178, 205, 211, 221, 245, 266, 279, 284, 308], "ζ = 3/8*": [102, 103, 124, 125, 133, 153, 159, 163, 175, 185, 201, 211, 213, 216, 264, 267, 305, 316], "ζ = 1/2": [99, 99, 127, 130, 130, 164, 164, 166, 170, 185, 188, 207, 210, 210, 262, 262, 314, 320]}, "(0, 0, ζ)": {"ζ = 0": [0, 0, 0, 125, 125, 144, 144, 167, 168, 168, 186, 227, 233, 240, 240, 290, 290, 311], "ζ = 1/8*": [21, 21, 34, 122, 122, 145, 145, 166, 169, 169, 186, 227, 234, 240, 240, 290, 290, 314], "ζ = 1/4*": [41, 41, 67, 114, 114, 147, 147, 163, 170, 170, 184, 227, 240, 241, 241, 290, 290, 321], "ζ = 3/8*": [58, 58, 97, 105, 105, 147, 147, 152, 171, 171, 183, 227, 241, 241, 248, 290, 290, 327], "ζ = 1/2": [65, 65, 100, 100, 114, 141, 148, 148, 171, 171, 184, 227, 241, 241, 251, 290, 290, 330]}}, "density_of_states": {"bin_width_cm-1": 20, "percent_of_modes": [0, 0, 1, 2, 4, 10, 15, 8, 12, 6, 8, 8, 5, 9, 6, 6, 0]}, "mean_frequency_cm-1": 188, "mean_frequency_by_element_cm-1": {"Ca": 150, "Mg": 237, "Ge": 132, "Si": 221}, "debye_temperature_of_the_mean_frequency_K": 360, "widest_gap_cm-1": 0, "zero_point_energy_meV_per_atom": 34.9, "vibrational_free_energy_meV_per_atom": {"50 K": 35, "100 K": 32, "200 K": 16, "298 K": -10, "600 K": -134, "1000 K": -357}, "vibrational_entropy_J_per_K_mol_atoms": {"50 K": 2.0, "100 K": 8.7, "200 K": 21.3, "298 K": 30.2, "600 K": 46.9, "1000 K": 59.5}, "isochoric_heat_capacity_J_per_K_mol_atoms": {"50 K": 5.3, "100 K": 14.3, "200 K": 21.2, "298 K": 23.1, "600 K": 24.5, "1000 K": 24.8}, "isochoric_specific_heat_at_298_K_J_per_g_K": 0.605, "mean_on_site_force_constant_N_per_m": {"Ca": 58, "Mg": 86, "Ge": 83, "Si": 85}, "rms_displacement_along_one_axis_at_298_K_Å": {"Ca": 0.108, "Mg": 0.096, "Ge": 0.092, "Si": 0.092}, "rms_displacement_along_one_axis_at_0_K_Å": {"Ca": 0.056, "Mg": 0.057, "Ge": 0.044, "Si": 0.055}, "rms_displacement_by_axis_at_298_K_Å": {"Ca": {"c": 0.1, "perpendicular to c": 0.111}, "Mg": {"c": 0.102, "perpendicular to c": 0.093}, "Ge": {"c": 0.092, "perpendicular to c": 0.092}, "Si": {"c": 0.093, "perpendicular to c": 0.092}}}, "structure": {"cell": {"a": 4.391, "c": 7.295}, "sites": [["Ca", "1a", 0, 0, 0], ["Ca", "1b", 0.5, 0.5, 0.3086], ["Mg", "2c", 0.5, 0, 0.6554], ["Ge", "1a", 0, 0, 0.4214], ["Si", "1b", 0.5, 0.5, 0.8853]], "relaxed_in": "r²SCAN", "starting_structure": "a calculated one from the Open Quantum Materials Database"}, "ground_state": {"method": "r²SCAN", "program": "dft", "energy_above_hull_meV_per_atom": 24, "magnetic_order": "none"}, "notes_on_the_results": {"notes": ["With so small a gap the electrons are smeared by 0.15 eV, as a metal's are, which can put some of them across it.", "The band gap in r²SCAN is too small for Born charges, so the LO–TO splitting is left out near Γ, and the top of each band of modes may be too low. So may the highest frequency, and any gap between the bands may be too wide or not be real.", "The zone's boundary is listed only where a wave doubles the cell. The softest mode there has 49% of its kinetic energy on Ge, 25% on Mg, 15% on Ca and 11% on Si, and moves the atoms mostly perpendicular to c. Ge moves furthest.", "The spectrum has no gap wider than 6 cm⁻¹.", "The remaining notes are on the crystal's structure and ground state.", "In r²SCAN, a gap as narrow as this crystal's is often half the real one, or less."]}, "run_times": {"this_property": ["r²SCAN single point (6 atoms, 768 k-points): 25 s on 4 vCPUs (AMD EPYC).", "r²SCAN single point, 33 runs: from 18 s (6 atoms, 768 k-points) to 40 s (12 atoms, 384 k-points) on 16 vCPUs, summing to 15 min.", "phonopy, phonon spectrum and thermal properties from given force constants (6 atoms): 1 s on 4 vCPUs (AMD EPYC).", "phonopy, phonon density of states from given force constants (6 atoms): 1 s on 4 vCPUs (AMD EPYC).", "phonopy, phonon dispersion from given force constants (6 atoms): 1 s on 4 vCPUs (AMD EPYC).", "Together these used 4.1 vCPU-hours."]}}